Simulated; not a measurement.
{"formula": "MgV2Rh3", "space_group": "P4/mmm", "property": "Bader charges", "method": {"name": "r²SCAN, with Bader's analysis of the density", "program": "our DFT code", "known_error": "In our tests on over 100 crystals, our DFT code's and VASP's mean charges of an element differed by 0.01 e in the median, and by about 0.3 e at most, in perchlorates, where our DFT code's match a calculation with all the electrons."}, "notes": ["Sites are numbered by element in the order of the structure's list, and are given only where an element's atoms differ by 0.05 e or more.", "A Bader charge is not an oxidation state: in a salt it's usually smaller, and in an alloy it also counts how the atoms share the space.", "Our own script averages the atoms' charges, and gives any maximum of the density on a bond between two like atoms of a non-metal or metalloid to those atoms.", "Electrons between the atoms, as in an electride, count as an atom's unless the density has a maximum there.", "The remaining notes are on the crystal's structure and ground state.", "r²SCAN can give a metal moments that are too large, or that the real one lacks, and can choose the wrong order."], "structure": {"cell": {"a": 2.861, "c": 10.321}, "sites": [["Mg", "1a", 0, 0, 0], ["V", "2g", 0, 0, 0.3313], ["Rh", "1d", 0.5, 0.5, 0.5], ["Rh", "2h", 0.5, 0.5, 0.1804]], "relaxed_in": "r²SCAN", "starting_structure": "a calculated one from the Alexandria database"}, "values": {"mean_charges_e": {"Mg": 1.57, "V": 1.17, "Rh": -1.3}, "charges_of_unlike_sites_e": {"Rh1": -1.08, "Rh2": -1.41}, "mean_basin_volumes_Å3": {"Mg": 5.3, "V": 9.6, "Rh": 20.0}}, "ground_state": {"method": "r²SCAN", "program": "our DFT code", "energy_above_hull_meV_per_atom": 38, "magnetic_order": "antiferromagnetic"}, "run_times": {"this_property": ["Our DFT code, r²SCAN single point with Bader charges (12 atoms, 576 k-points, spin-polarised): 29 s on 16 vCPUs (AMD EPYC)."]}}